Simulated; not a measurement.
{"formula": "TiCrGeC", "space_group": "P-3m1", "property": "magnetic ground state among collinear orders", "method": {"name": "r²SCAN", "program": "dft", "known_error": "On metals of V to Ni other than oxides and halides in our tests, it told rightly whether a magnet has a net moment or is an antiferromagnet in 82 of 96, made strong magnets' net moments 14% too large on average, and gave moments to 13 of 22 that have no magnetic order. Its competing phases and elements may have used any of our builds. Put on one zero, their energies agreed within 0.13 meV per atom in nine of ten, but about one magnetic run in fifty ended in another state."}, "notes": ["The moments are spins alone, and a site's is that within a sphere whose radius is about 0.4 of its atom's shortest bond.", "r²SCAN puts the magnetic metals Cr, Fe and Co too low in energy beside many of their compounds, so one that has been made can seem unstable, most of all where that element is among its competing phases.", "Plain r²SCAN's moments in the antiferromagnetic metals that we tested were about right where the measured ones are large, but 1 to 2 μB too high where those are about 2 μB or less. Plain r²SCAN also gives moments, small or large, to many metals that have no magnetic order."], "caution": "Some of these results are doubtful; see the notes after them.", "values": {"magnetic_order": "antiferromagnetic", "kind_of_order_is_decided_in_this_method": true, "net_moment_μB_per_formula_unit": 0.0, "site_moments_μB": {"Ti": [0.03, -0.03], "Cr": [2.06, -2.06], "Ge": [0.04, -0.04]}, "list_of_orders": [{"order": "the ground state's order (spins opposed in all of the Cr–Cr pairs at 2.68 Å and all at 10.67 Å)", "energy_meV_per_magnetic_atom": -156}, {"order": "spins opposed in all of the Cr–Cr pairs at 2.68 Å and none at 10.67 Å", "energy_meV_per_magnetic_atom": -150}, {"order": "spins opposed in none of the Cr–Cr pairs at 2.68 Å and all at 10.67 Å", "energy_meV_per_magnetic_atom": -4.1}, {"order": "parallel spins", "energy_meV_per_magnetic_atom": 0}]}, "structure": {"cell": {"a": 3.059, "c": 12.531}, "sites": [["Ti", "2d", "1/3", "2/3", 0.0928], ["Cr", "2d", "1/3", "2/3", 0.4197], ["Ge", "2d", "1/3", "2/3", 0.7417], ["C", "1a", 0, 0, 0], ["C", "1b", 0, 0, 0.5]], "relaxed_in": "r²SCAN", "starting_structure": "a calculated one, made by putting other elements into a structure from the Materials Project or the Crystallography Open Database and relaxing it with the learned potential PET-OMat"}, "ground_state": {"method": "r²SCAN", "program": "dft", "energy_above_hull_meV_per_atom": 28}, "notes_on_the_results": {"notes": ["By their coarse meshes of k-points, the list's energies can be several meV off.", "Spins are opposed in all of the Cr–Cr pairs at 2.68 Å and in none at 3.06 Å. The spins form alternating (001) layers, 2.0 to 10.5 Å apart.", "This is the lowest state found from 22 collinear starts. The list's distances and energies, per Cr, are from rougher runs with fewer k-points, on one structure close to the final one. With the two compared states relaxed and with the full k-points, this state lies 105 meV per Cr below parallel spins. The list leaves out further states, from +27 up."]}}